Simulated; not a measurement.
{"formula": "YScSe3", "space_group": "Cmcm", "property": "band gap under pressure", "method": {"name": "r²SCAN, from cells of slightly less and more volume with the shape and atoms relaxed, at 0 K", "program": "dft", "known_error": "In our tests of r²SCAN on nine mostly stiff crystals without moments, the gap's dE/d ln V was on average 1.0 eV from the measured one and its dE/dP 7 meV per GPa, though a soft crystal's error per GPa can be many times that."}, "caution": "The crystal's structure or ground state is in some doubt; see the notes after the results.", "values": {"gap_slope_with_pressure_meV_per_GPa": -33.2, "gap_slope_with_log_volume_eV": 2.48, "least_direct_gap_slope_with_log_volume_eV": 1.51, "hydrostatic_bulk_modulus_GPa": 74.7}, "structure": {"cell": {"a": 3.874, "b": 12.67, "c": 9.648}, "sites": [["Y", "4c", 0, 0.2519, 0.25], ["Sc", "4a", 0, 0, 0], ["Se", "4c", 0, 0.9142, 0.25], ["Se", "8f", 0, 0.3576, 0.5627]], "relaxed_in": "r²SCAN", "starting_structure": "a calculated one, made by putting other elements into a structure from the Materials Project or the Crystallography Open Database and relaxing it with the learned potential PET-OMat"}, "ground_state": {"method": "r²SCAN", "program": "dft", "energy_above_hull_meV_per_atom": 23, "band_gap_eV": 0.5, "magnetic_order": "none"}, "notes_on_the_results": {"notes": ["With 2% less and more volume (steps of 0.02 in ln V), and the shape and atoms relaxed, the pressure changes by +1.56 and −1.43 GPa, which is a bulk modulus of 74.7 GPa. Each 1% of volume changes a by 0.29%, b by 0.37% and c by 0.34%.", "The r²SCAN gap changes by −51 meV when squeezed and by +48 meV when stretched, so dE/d ln V is 2.48 eV and dE/dP is −33.2 meV per GPa.", "The least direct gap changes by −32 meV when squeezed and by +29 meV when stretched, so its dE/d ln V is 1.51 eV and its dE/dP is −20.2 meV per GPa.", "The remaining notes are on the crystal's structure and ground state.", "In r²SCAN, a gap as narrow as this crystal's is often half the real one, or less."]}, "run_times": {"this_property": ["r²SCAN relaxation in a fixed cell, 6 runs (10 atoms, 160 k-points): from 9 s (1 step) to 26 s (3 steps) on 16 vCPUs (Intel Xeon), summing to 99 s.", "r²SCAN single point with band energies, 3 runs (10 atoms, 96 k-points, bands at 29 k-points): 15 to 24 s each on 4 vCPUs (Intel Xeon), summing to 63 s.", "Together these used 31 vCPU-minutes."]}}